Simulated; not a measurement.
{"formula": "MgO", "crystal": "MgO", "space_group": "Fm-3m", "property": "how much a point defect lowers the lattice thermal conductivity", "of": {"defect": "Hf on Mg's site", "site": "4a (0, 0, 0)", "charge": 2, "unpaired_electrons": 0, "guest's_distance_from_that_site_in_r²SCAN_Å": 0.0, "masses_amu": {"Hf": 178.5, "Mg": 24.3}, "1e20_per_cm3_as_percent_of_the_atoms": 0.092}, "series": ["Defects on Mg's site in MgO, at a charge of +2, as scatterers of heat", "Hf on Mg's site in MgO, at each charge, as a scatterer of heat", "Hf on Mg's site in different crystals, at a charge of +2, as a scatterer of heat"], "method": {"programs": "VASP 6.6.1 for the forces, phono3py 4.13 for three-phonon scattering and the Boltzmann equation, FourPhonon 1.3 for four-phonon scattering, and our own scripts for the sum over the three lowest branches, isotope scattering (by Tamura's formula), relaxations, force constants and T-matrix", "steps": ["The defect's spin and starting structure were taken from a separate search of ours in VASP, among several structures. By that search's energies in r²SCAN, set against HSE06's band edges, this is its stable charge for Fermi levels from 0 to 5.66 eV above the valence-band top, in a gap of 6.54 eV.", "It was relaxed in r²SCAN in supercells of 64 and 216 sites, and from r²SCAN's structure in HSE06 and in PBEsol in 64, each at that method's own lattice constants, in a uniform background charge. Since one k-point can distort a defect in the small supercell, r²SCAN relaxed it there with 4 symmetric ones, and the force that one alone then leaves was taken out of the other two methods' relaxations. Its distances and stretching constants are given for the large supercell in r²SCAN, and for the small one in the other two.", "In each of those, force constants were calculated for the guest and its first neighbours, and for any far-moved or spin-bearing atoms and their neighbours, by moves of ±0.02 Å, with symmetry used for equivalent atoms. In r²SCAN's small supercell that was done for the nearest 19 atoms, out to about the second neighbours, and every method takes the outer ones' part from there. HSE06 and PBEsol take the change from the small supercell to the large one from r²SCAN. Further out, to about 8 Å, the change in the force constants comes from the defect's strain and the pure crystal's third-order constants.", "Each phonon's rate of scattering is the T-matrix's, which holds to all orders for one defect in an endless crystal (after Mingo and others, 2010). It's averaged over the defect's orientations, multiplied by the concentration, and added to the phonon's other rates. A rate that is given for a frequency is a weighted mean over the phonons within about 12% of it, each scaled to it as the fourth power (or within about 20% and as the square, for the pure crystal's). So near a sharp resonance it can be far from the rate at that very frequency. Mass and bonds interfere, so their separate parts don't add up to the whole. A resonance here is a frequency at which one scattering channel's phase shift rises through an odd multiple of π/2, where that channel scatters as strongly as it can. It may be sharp or very broad, and is counted only if the shift goes on by at least 0.1π before it falls back. The shifts are found with the crystal's spectrum smoothed over about 0.2% of its highest frequency, so a resonance that needs a sharper feature of that spectrum, such as a flat band's edge, isn't counted. In 200 tests on coarser grids of frequencies and wavevectors, 96% gave the same result within 3%. In the others the lowest resonance moved by up to 60%, or was found on only one grid.", "The pure crystal was relaxed in each method, at 0 K and with no thermal expansion. HSE06's was relaxed in r²SCAN with the hybrid's change in the forces and stress added, as found in a supercell of 64 atoms.", "Its harmonic force constants come from moving each atom by ±0.02 Å, in r²SCAN in a supercell of 216 atoms. HSE06's and PBEsol's are those, plus the method's own difference from r²SCAN in 64 atoms. Each supercell has one k-point, away from Γ, and a cutoff of 420 eV. The dipoles' long-range part has VASP's Born charges in PBEsol, and the electronic permittivity in r²SCAN from our DFT code. It's multiplied by 1.01 in HSE06 and 0.92 in PBEsol, as fitted to their distant force constants.", "Its third- and fourth-order constants were fitted to the forces in small, randomly shaken supercells, in r²SCAN and in PBEsol. HSE06 has no fit of its own. It takes r²SCAN's, with the third order multiplied by 0.98, the ratio of the two methods' cubic forces in one shaken supercell.", "The conductivity is the lattice's alone, with three-phonon, four-phonon and natural isotope scattering, and is a mean over directions unless one is named. Relaxation times were summed over a mesh of 29,791 wavevectors, except in the three lowest branches, which our own script summed over 6,000 distinct ones that crowd towards Γ. There the three- and four-phonon rates are interpolated, with the three-phonon ones near Γ calculated on meshes two and four times as fine. For longer waves than were calculated, both are taken to fall as the square of the frequency. What the full solution of the Boltzmann equation adds to the relaxation times' result was taken from a mesh of 9,261 wavevectors, and the tunnelling between branches was added."], "known_error": "This method missed our pass mark against measurements at 300 K. For 11 impurities that give few free carriers, r²SCAN's added thermal resistivity is typically off by a factor of 1.6, either way, where the mark was 1.5. The worst three are off by 2.5 to 3, and the conductivity itself typically by 22%. Of 21 pairs of their samples that differ clearly, 15 are in the right order. A twelfth impurity gave no result. No oxide is in that check. It's much worse for dopants that give free carriers. For five in Si, 3C-SiC and GaN, the measured added resistivity is typically four times r²SCAN's, and can be far more, probably because the carriers' own scattering is left out. So these values aren't those of a crystal with that many free carriers. The change in the force constants is cut off beyond the nearest atoms, in every method alike. Against r²SCAN's own forces for a frozen sound wave, on ten dopants, that put the bonds' part of the scattering off by about 10% in the middle of the acoustic band, and by a typical factor of 1.5 (2.7 at worst) at the lowest frequencies tested, either way. Against published calculations of 12 defects, r²SCAN's added resistivity is within 40% for nine. For three shallow dopants it's about two to four times smaller than theirs, which we haven't explained."}, "results": {"r²SCAN": {"mean_conductivity_at_300_K_without_free_carriers_W_per_m_K": {"pure": 50.4, "1e17 per cm³": 50.3, "1e18 per cm³": 50.0, "1e19 per cm³": 47.0, "1e20 per cm³": 33.1, "1e21 per cm³": 12.1}, "defects_per_cm3_that_lower_it_by": {"a tenth": 1.6e+19, "half": 2.2e+20}, "with_1e20_defects_per_cm3": {"fall_at_300_K_percent": 34, "added_thermal_resistivity_at_300_K_m_K_per_kW": 10, "conductivity_at_300_K_with_part_of_the_scattering_W_per_m_K": {"the change of mass alone": 39.4, "the change of the bonds alone": 43.0}, "other_conductivities_W_per_m_K": {"at 200 K": {"pure": 81.8, "with_defects": 43.4}, "at 400 K": {"pure": 36.0, "with_defects": 26.3}, "at 600 K": {"pure": 22.3, "with_defects": 18.1}, "with boundaries that limit free paths to 20 nm, at 300 K": {"pure": 19.7, "with_defects": 15.7}, "with boundaries that limit free paths to 100 nm, at 300 K": {"pure": 32.9, "with_defects": 23.1}, "with boundaries that limit free paths to 1000 nm, at 300 K": {"pure": 44.2, "with_defects": 28.8}}, "below_which_half_of_the_heat_is_carried_by_relaxation_times_at_300_K": {"frequency_THz": {"pure": 6.9}, "free_path_nm": {"pure": 33}}, "mean_scattering_rates_of_phonons_at_300_K_per_ns": {"2 THz": {"by_the_defects": 5.2, "by_their_mass_alone": 8.5, "by_their_bonds_alone": 0.049, "in_the_pure_crystal": 55}, "3 THz": {"by_the_defects": 67, "by_their_mass_alone": 320, "by_their_bonds_alone": 0.42, "in_the_pure_crystal": 140}, "4 THz": {"by_the_defects": 470, "by_their_mass_alone": 230, "by_their_bonds_alone": 1.6, "in_the_pure_crystal": 300}, "6 THz": {"by_the_defects": 110, "by_their_mass_alone": 48, "by_their_bonds_alone": 9.2, "in_the_pure_crystal": 330}, "8 THz": {"by_the_defects": 93, "by_their_mass_alone": 27, "by_their_bonds_alone": 78, "in_the_pure_crystal": 370}, "12 THz": {"by_the_defects": 190, "by_their_mass_alone": 22, "by_their_bonds_alone": 190, "in_the_pure_crystal": 540}}}, "lowest_resonance": {"frequency_THz": 4.0}, "the_guest's_neighbours": [{"to": "6 O", "distance_Å": 2.07, "stretching_constant_eV_per_Å2": 7.4}], "Mg's_neighbours_in_the_pure_crystal": [{"to": "6 O", "distance_Å": 2.1, "stretching_constant_eV_per_Å2": 1.4}], "principal_stiffnesses_against_moving_that_atom_alone_eV_per_Å2": {"Hf": [29.2, 29.2, 29.2], "Mg in the pure crystal": [12.3, 12.3, 12.3]}}, "HSE06": {"mean_conductivity_at_300_K_without_free_carriers_W_per_m_K": {"pure": 51.2, "1e17 per cm³": 51.2, "1e18 per cm³": 50.8, "1e19 per cm³": 47.7, "1e20 per cm³": 33.1, "1e21 per cm³": 11.9}, "defects_per_cm3_that_lower_it_by": {"a tenth": 1.6e+19, "half": 2.1e+20}, "with_1e20_defects_per_cm3": {"fall_at_300_K_percent": 35, "added_thermal_resistivity_at_300_K_m_K_per_kW": 11, "conductivity_at_300_K_with_part_of_the_scattering_W_per_m_K": {"the change of mass alone": 39.7, "the change of the bonds alone": 43.3}, "other_conductivities_W_per_m_K": {"at 200 K": {"pure": 83.3, "with_defects": 43.3}, "at 400 K": {"pure": 36.7, "with_defects": 26.5}, "at 600 K": {"pure": 22.6, "with_defects": 18.2}, "with boundaries that limit free paths to 20 nm, at 300 K": {"pure": 19.8, "with_defects": 15.7}, "with boundaries that limit free paths to 100 nm, at 300 K": {"pure": 33.2, "with_defects": 23.0}, "with boundaries that limit free paths to 1000 nm, at 300 K": {"pure": 44.8, "with_defects": 28.7}}, "below_which_half_of_the_heat_is_carried_by_relaxation_times_at_300_K": {"frequency_THz": {"pure": 6.8}, "free_path_nm": {"pure": 34}}, "mean_scattering_rates_of_phonons_at_300_K_per_ns": {"2 THz": {"by_the_defects": 5.4, "by_their_mass_alone": 8.8, "by_their_bonds_alone": 0.079, "in_the_pure_crystal": 53}, "3 THz": {"by_the_defects": 70, "by_their_mass_alone": 340, "by_their_bonds_alone": 0.62, "in_the_pure_crystal": 130}, "4 THz": {"by_the_defects": 470, "by_their_mass_alone": 230, "by_their_bonds_alone": 2.1, "in_the_pure_crystal": 290}, "6 THz": {"by_the_defects": 110, "by_their_mass_alone": 48, "by_their_bonds_alone": 11, "in_the_pure_crystal": 330}, "8 THz": {"by_the_defects": 99, "by_their_mass_alone": 27, "by_their_bonds_alone": 88, "in_the_pure_crystal": 370}, "12 THz": {"by_the_defects": 200, "by_their_mass_alone": 22, "by_their_bonds_alone": 200, "in_the_pure_crystal": 540}}}, "lowest_resonance": {"frequency_THz": 4.0}, "the_guest's_neighbours": [{"to": "6 O", "distance_Å": 2.06, "stretching_constant_eV_per_Å2": 7.0}], "Mg's_neighbours_in_the_pure_crystal": [{"to": "6 O", "distance_Å": 2.1, "stretching_constant_eV_per_Å2": 1.3}], "principal_stiffnesses_against_moving_that_atom_alone_eV_per_Å2": {"Hf": [29.5, 29.5, 29.5], "Mg in the pure crystal": [12.3, 12.3, 12.3]}}, "PBEsol": {"mean_conductivity_at_300_K_without_free_carriers_W_per_m_K": {"pure": 50.5, "1e17 per cm³": 50.5, "1e18 per cm³": 50.1, "1e19 per cm³": 47.1, "1e20 per cm³": 32.6, "1e21 per cm³": 11.5}, "defects_per_cm3_that_lower_it_by": {"a tenth": 1.6e+19, "half": 2.1e+20}, "with_1e20_defects_per_cm3": {"fall_at_300_K_percent": 36, "added_thermal_resistivity_at_300_K_m_K_per_kW": 11, "conductivity_at_300_K_with_part_of_the_scattering_W_per_m_K": {"the change of mass alone": 39.4, "the change of the bonds alone": 42.2}, "other_conductivities_W_per_m_K": {"at 200 K": {"pure": 81.1, "with_defects": 42.1}, "at 400 K": {"pure": 36.2, "with_defects": 26.1}, "at 600 K": {"pure": 22.3, "with_defects": 18.0}, "with boundaries that limit free paths to 20 nm, at 300 K": {"pure": 20.0, "with_defects": 15.8}, "with boundaries that limit free paths to 100 nm, at 300 K": {"pure": 33.5, "with_defects": 23.1}, "with boundaries that limit free paths to 1000 nm, at 300 K": {"pure": 44.8, "with_defects": 28.7}}, "below_which_half_of_the_heat_is_carried_by_relaxation_times_at_300_K": {"frequency_THz": {"pure": 6.9}, "free_path_nm": {"pure": 30}}, "mean_scattering_rates_of_phonons_at_300_K_per_ns": {"2 THz": {"by_the_defects": 6.2, "by_their_mass_alone": 9.9, "by_their_bonds_alone": 0.082, "in_the_pure_crystal": 55}, "3 THz": {"by_the_defects": 94, "by_their_mass_alone": 400, "by_their_bonds_alone": 0.58, "in_the_pure_crystal": 150}, "4 THz": {"by_the_defects": 450, "by_their_mass_alone": 200, "by_their_bonds_alone": 1.9, "in_the_pure_crystal": 290}, "6 THz": {"by_the_defects": 99, "by_their_mass_alone": 46, "by_their_bonds_alone": 12, "in_the_pure_crystal": 310}, "8 THz": {"by_the_defects": 99, "by_their_mass_alone": 25, "by_their_bonds_alone": 92, "in_the_pure_crystal": 350}, "12 THz": {"by_the_defects": 200, "by_their_mass_alone": 20, "by_their_bonds_alone": 200, "in_the_pure_crystal": 550}}}, "lowest_resonance": {"frequency_THz": 3.9}, "the_guest's_neighbours": [{"to": "6 O", "distance_Å": 2.07, "stretching_constant_eV_per_Å2": 6.8}], "Mg's_neighbours_in_the_pure_crystal": [{"to": "6 O", "distance_Å": 2.1, "stretching_constant_eV_per_Å2": 1.3}], "principal_stiffnesses_against_moving_that_atom_alone_eV_per_Å2": {"Hf": [27.9, 27.9, 27.9], "Mg in the pure crystal": [11.8, 11.8, 11.8]}}}, "agreement": "At 300 K, 1e20 of these defects per cm³ lower the mean conductivity by 34% in r²SCAN, 35% in HSE06 and 36% in PBEsol. So the methods agree closely on the added resistivity, whose largest value is 1.05 times the smallest. Beside that of the Mg that it replaces, the guest's mean stiffness is 137% higher in r²SCAN, 140% higher in HSE06 and 137% higher in PBEsol. In r²SCAN and HSE06 the change of mass alone scatters more than that of the bonds; in PBEsol the changes of mass and of the bonds scatter about equally. The lowest resonance is at 4.0 THz in r²SCAN, 4.0 THz in HSE06 and 3.9 THz in PBEsol.", "structure": {"host": {"cell_in_Å": {"r²SCAN": {"a": 4.193}, "HSE06": {"a": 4.197}, "PBEsol": {"a": 4.208}}, "sites_in_r²SCAN": [["Mg", "4a", 0.0, 0.0, 0.0], ["O", "4b", 0.5, 0.5, 0.5]], "starting_structure": "a measured one from the Crystallography Open Database"}, "the_guest's_place_in_r²SCAN_as_fractions_of_the_cell": [0.0, 0.0, 0.0], "nearby_atoms_in_r²SCAN_in_Å_from_the_guest_with_x_along_a_and_y_in_the_plane_of_a_and_b": [["Hf", 0.0, 0.0, 0.0], ["O", 0.0, 0.0, 2.07], ["O", 0.0, 2.07, 0.0], ["O", -2.07, 0.0, 0.0], ["O", 2.07, 0.0, 0.0], ["O", 0.0, -2.07, 0.0], ["O", 0.0, 0.0, -2.07], ["Mg", 2.16, 2.16, 0.0], ["Mg", -2.16, -2.16, 0.0], ["Mg", -2.16, 0.0, -2.16], ["Mg", 0.0, 2.16, -2.16], ["Mg", 2.16, 0.0, 2.16], ["Mg", 0.0, -2.16, 2.16], ["Mg", 2.16, -2.16, 0.0], ["Mg", 0.0, -2.16, -2.16], ["Mg", 2.16, 0.0, -2.16], ["Mg", -2.16, 2.16, 0.0], ["Mg", -2.16, 0.0, 2.16], ["Mg", 0.0, 2.16, 2.16]]}, "notes": {"on all the methods": ["These values are for this defect alone, spread at random, with no clusters or precipitates. The higher concentrations may be far more than the crystal can dissolve.", "A charged defect comes with free carriers or with other defects that balance its charge, and their own scattering is left out, as is any heat that carriers conduct. For a shallow dopant, the free carriers can scatter more than the dopant does.", "The charge's pull on the ions is included only within the supercell. In 16 tests in r²SCAN, carrying it on to 11 Å by Coulomb's law typically raised the added resistivity by about 10% (from −4 to +21%), so it's probably a little low here, unless other charges screen that pull. The rates at the lowest frequencies typically rose by half, and at most nearly threefold, while some others fell. In 56 more tests it moved the lowest resonance by over 10% in about a tenth, and at most by a factor of two.", "Spin–orbit coupling is left out.", "In r²SCAN, the added resistivity at 1e20 per cm³ changes by 0.75% without the finest mesh of wavevectors, by relaxation times, and by 0.87% if the second neighbours' own force constants come from the strain alone.", "The pure crystal's own force constants and scattering rates were calculated once beforehand, in 138 core-hours, which the runs below leave out.", "VASP prints its BRMIX warning once in a charged cell's first, rough run, since that starts from neutral atoms' density. That one is harmless."]}, "run_times": ["r²SCAN relaxation in VASP, 2 runs (64 to 216 atoms): 493 to 839 s each on 32 vCPUs (AMD EPYC, Intel Xeon).", "r²SCAN relaxation in VASP (64 atoms): 37 s on 16 vCPUs (AMD EPYC).", "r²SCAN force constants in VASP (64 atoms): 506 s on 16 vCPUs (AMD EPYC).", "the change in the force constants, and the supercell's stability, 4 runs: 1 to 2 s each on 4 vCPUs (AMD EPYC, Intel Xeon).", "r²SCAN force constants in VASP (216 atoms): 2,909 s on 32 vCPUs (AMD EPYC).", "the T-matrix, and the Boltzmann equation in phono3py, 3 runs: 314 to 380 s each on 16 vCPUs (AMD EPYC, Intel Xeon).", "the scattering's phase shifts, for any resonances, 3 runs: 60 to 103 s each on 16 vCPUs (AMD EPYC, Intel Xeon).", "HSE06 relaxation in VASP (64 atoms): 283 s on 16 vCPUs (AMD EPYC).", "HSE06 force constants in VASP (64 atoms): 1,046 s on 16 vCPUs (AMD EPYC).", "PBEsol relaxation in VASP (64 atoms): 53 s on 16 vCPUs (Intel Xeon).", "PBEsol force constants in VASP (64 atoms): 167 s on 16 vCPUs (AMD EPYC)."]}